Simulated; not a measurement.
{"material": "amorphous Sb₃₀Se₇₀", "nominal_atomic_percent": {"Sb": 30.0, "Se": 70.0}, "how_its_cells_were_made": "A learned potential (a NEP) made 4 melts of about 100 atoms. Molecular dynamics on the forces of r²SCAN+rVV10, by our DFT code at Γ and a low cutoff, cooled them from 1200 to 300 K at 14 K/ps, under 0.3 GPa. The same functional and build, without spin, then relaxed each glass's atoms and volume at 0 K. The load was chosen to bring six trial glasses near their measured densities when a learned potential cooled them. So fast a quench leaves more disorder than a real glass has, and keeps some of its melt's bonds. The composition may really crystallise or unmix.", "cell": "Number 1 of 4. One cell's values scatter about the glass's.", "atoms_in_the_cell": {"Sb": 30, "Se": 70}, "structure": {"method": "A quench on DFT's forces, last relaxed in r²SCAN+rVV10 by our DFT code.", "cubic_cell_side_angstrom": 14.685, "positions_angstrom": {"Sb": [[6.84, 6.77, 1.47], [13.46, 13.39, 8.59], [2.92, 0.23, 8.2], [11.95, 14.33, 11.7], [8.08, 3.45, 14.03], [4.19, 6.81, 13.0], [0.32, 1.18, 10.74], [8.59, 0.88, 6.26], [2.89, 11.16, 7.07], [1.89, 8.93, 10.65], [12.97, 5.28, 11.13], [5.13, 0.93, 1.94], [8.22, 8.14, 10.76], [2.97, 9.92, 1.05], [0.59, 6.22, 6.08], [6.21, 12.93, 8.32], [2.96, 3.03, 5.59], [0.03, 3.43, 13.96], [9.78, 4.14, 9.28], [11.27, 1.62, 1.17], [6.56, 4.08, 4.23], [3.33, 5.62, 9.06], [9.98, 8.33, 2.7], [8.98, 13.35, 13.77], [12.57, 14.0, 5.13], [7.06, 9.84, 4.65], [3.45, 8.17, 4.61], [2.66, 13.64, 0.04], [11.13, 10.78, 11.4], [1.47, 6.41, 1.61]], "Se": [[10.41, 5.03, 11.62], [13.54, 11.63, 10.52], [4.49, 1.71, 14.15], [11.42, 12.31, 13.65], [1.02, 4.26, 4.42], [5.91, 7.2, 5.72], [3.87, 6.54, 2.61], [4.47, 8.52, 11.04], [9.95, 0.94, 12.96], [7.86, 9.82, 2.18], [4.04, 3.03, 3.01], [13.29, 11.88, 6.5], [2.26, 4.3, 0.29], [4.92, 11.21, 12.91], [4.52, 13.79, 6.49], [5.99, 4.5, 0.41], [7.67, 12.32, 5.22], [10.88, 12.26, 3.07], [14.23, 0.03, 12.95], [1.22, 11.48, 14.67], [6.4, 5.04, 11.14], [4.59, 3.75, 10.42], [11.72, 5.91, 4.61], [13.66, 7.2, 4.19], [3.58, 12.44, 11.46], [5.01, 12.51, 0.24], [6.07, 8.22, 14.12], [1.67, 3.92, 8.05], [8.32, 10.33, 12.43], [14.53, 13.14, 3.64], [11.5, 6.64, 6.83], [12.97, 7.87, 10.47], [4.94, 14.1, 10.4], [12.39, 8.8, 12.58], [11.6, 9.3, 0.96], [3.09, 14.13, 2.57], [5.03, 5.01, 6.18], [10.11, 2.89, 5.66], [9.39, 6.55, 0.91], [12.66, 10.98, 2.26], [7.55, 5.58, 9.12], [12.62, 1.96, 10.23], [1.46, 3.19, 11.82], [13.43, 5.71, 13.64], [6.64, 1.33, 13.3], [12.46, 2.32, 3.42], [1.55, 0.53, 5.81], [14.08, 1.16, 6.49], [6.52, 1.56, 4.86], [9.83, 11.7, 6.04], [8.96, 2.66, 1.71], [14.18, 14.35, 1.63], [7.13, 1.9, 8.16], [4.64, 10.44, 4.02], [1.42, 9.35, 3.06], [14.58, 1.83, 2.42], [8.52, 1.99, 10.07], [10.32, 8.57, 9.29], [5.08, 10.61, 8.37], [1.96, 7.98, 14.15], [1.55, 6.35, 10.84], [9.89, 14.21, 1.99], [8.05, 9.33, 8.52], [1.72, 12.7, 8.85], [8.28, 12.43, 11.33], [1.77, 8.98, 8.07], [13.33, 5.38, 7.63], [8.68, 4.74, 5.83], [10.87, 14.23, 8.5], [9.75, 12.15, 8.35]]}}, "density": {"method": "The volume that r²SCAN+rVV10 gave in our DFT code, after its own quench.", "known_error": "It wasn't checked against measurements of glasses with Sb or Te.", "g_per_cm3": 4.81}, "thermal_conductivity": {"method": "Calculated by the harmonic theory of Allen and Feldman, in r²SCAN+rVV10 without spin, by our plane-wave PAW DFT code. That relaxed the cell's atoms again at its volume, to 0.003 eV/Å, and found its force constants by perturbation theory, at 300 eV and Γ. They were interpolated to 4×4×4 wavevectors, with the long-ranged forces of the Born charges. A mode's diffusivity sums its couplings to the others by the heat flux, and we gave that sum's delta function a Gaussian's standard deviation of 0.33 meV, which is four spacings of the lower half of the modes. The modes have Bose–Einstein statistics, and the structure is frozen at every temperature. Anharmonicity, the long free paths of sound waves, any electrons' heat and a film's interfaces are left out.", "known_error": "It usually reads low, and it failed its check on changes. For about 35 chalcogenide glasses and films at room temperature, it gave a median of about 0.75 of the measured value, and 0.6 to 1.15 for eight in ten. Most bulk selenides read about 0.7, as did Ge₂Sb₂Te₅, the best-measured film, while one laboratory's films and two Te-rich glasses mostly read high. It followed the changes among bulk Ge–Ga–Se glasses, but among like tellurides it did worse than assuming none. Other temperatures are unchecked, and many such glasses soften or crystallise below 600 K. Those checks were on cells that learned potentials had cooled, and none has tested cells that DFT cooled.", "at_300_k_w_per_m_k": 0.144, "along_x_y_and_z_at_300_k_w_per_m_k": [0.14, 0.158, 0.133], "by_temperature_w_per_m_k": {"100 K": 0.131, "150 K": 0.138, "200 K": 0.141, "250 K": 0.143, "300 K": 0.144, "400 K": 0.144, "500 K": 0.145, "600 K": 0.145}}, "dielectric_response": {"method": "Perturbation theory in r²SCAN+rVV10 by our DFT code, on one shifted k-point, with the ions' part from the harmonic modes at Γ. One soft mode can dominate that part in a cell.", "known_error": "These weren't checked against measurements, and defect levels in a quenched cell's gap can inflate them. In 99 chalcogenide cells the electronic constant was a median 6% above that of a method in VASP, and the static one 9%. In this cell, the program warned that the k-points may be too few for this response.", "electronic_dielectric_constant": 9.18, "static_dielectric_constant": 19.0, "mean_born_charges_e": {"Sb": 2.88, "Se": -1.23}}, "run_times": ["r²SCAN+rVV10 relaxation, perturbation theory with a field and Allen–Feldman sums in our DFT code (100 atoms): 3,421 s on 16 vCPUs (Intel Xeon)."]}